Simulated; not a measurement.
{"formula": "YPd2Sn2", "space_group": "I4/mmm", "property": "Bader charges", "method": {"name": "r²SCAN, with Bader's analysis of the density", "program": "our DFT code", "known_error": "In our tests on over 100 crystals, our DFT code's and VASP's mean charges of an element differed by 0.01 e in the median, and by about 0.3 e at most, in perchlorates, where our DFT code's match a calculation with all the electrons."}, "notes": ["A Bader charge is not an oxidation state: in a salt it's usually smaller, and in an alloy it also counts how the atoms share the space.", "Our own script averages the atoms' charges, and gives any maximum of the density on a bond between two like atoms of a non-metal or metalloid to those atoms.", "Electrons between the atoms, as in an electride, count as an atom's unless the density has a maximum there.", "The values leave out spin–orbit coupling."], "caution": "The crystal's structure or ground state is in some doubt; see the notes after the results.", "values": {"mean_charges_e": {"Y": 1.75, "Pd": -0.79, "Sn": -0.08}, "mean_basin_volumes_Å3": {"Y": 18.2, "Pd": 21.9, "Sn": 23.8}}, "structure": {"cell": {"a": 4.493, "c": 10.856}, "sites": [["Y", "2a", 0, 0, 0], ["Pd", "4d", 0, 0.5, 0.25], ["Sn", "4e", 0, 0, 0.3735]], "relaxed_in": "r²SCAN", "starting_structure": "a calculated one from the Alexandria database"}, "ground_state": {"method": "r²SCAN", "program": "our DFT code", "energy_above_hull_meV_per_atom": 104, "magnetic_order": "none"}, "notes_on_the_results": {"notes": ["The remaining notes are on the crystal's structure and ground state.", "Another structure of this formula, one built by analogy with a form of CePd₂Sn₂, in space group P4/nmm, lies 44 meV per atom below the crystal."]}, "run_times": {"this_property": ["Our DFT code, r²SCAN single point with Bader charges (5 atoms, 864 k-points): 18 s on 4 vCPUs (Intel Xeon)."]}}